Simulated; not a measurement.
{"material": "amorphous Hf₀.₇Mg₀.₃O₁.₇ on monolayer WSe₂", "family": "amorphous insulators on monolayer channels", "design": {"channel": "WSe2", "host": "Hf", "guest": "Mg", "share": 0.3, "nitrogen": 0}, "what": "one periodic stack of amorphous Hf₀.₇Mg₀.₃O₁.₇ and monolayer WSe₂, with two interfaces", "formula": "Hf33Mg14W12H8O84Se24", "method": "A stack is periodic, with one perfect trigonal prismatic sheet of 12 formula units between the two faces of a film of the insulator. The film was melted and quenched alone by the learned potential PET-MAD, with every mass set to 25 u, and four hydrogens on each face, which extra anions balance (two H₂O in an oxide). Restraints kept it within 21 Å, the anions apart, and each hydrogen on an anion near its face. That potential, with D3's dispersion, laid the sheet on the film and set the stack's height. Then r²SCAN+rVV10 relaxed its atoms for up to about eight steps at Γ, and r²SCAN at one other k-point lined up the sheet and the film's middle by the potentials at their atoms. The insulator's edges are medians over 6 cells of the glass alone, which PET-MAD quenched and r²SCAN relaxed. They are from PBE0 with 1/ε∞ of exact exchange, in one snapshot of PET-MAD's zero-point and 300 K vibrations. The sheet is cut from the 2H crystal, as r²SCAN+rVV10 relaxes that. Its edges are the free sheet's in HSE06, each moved as spin–orbit coupling moves r²SCAN's. The code is our DFT code, but for the crystal, the spin–orbit shifts and the glass's ε∞, which are VASP's.", "check_against_measurements": {"summary": "This method failed its check, against 20 barriers for holes by photoemission on MoS₂ and WS₂ of one or more layers. A change of insulator was 1.31 eV off (root mean square), where 0.5 was allowed and predicting no change gives 1.28. The values were 1.0 eV off, and the worst, one each of TiO₂ and ZnO, 2.5 eV. Three changes of channel on silica were 0.95 eV off, against 0.57. Six conduction edges by internal photoemission were from 0.4 eV too low to 1.4 eV too high. These figures are from before hydrogen was tethered to the anions in the melt. The channel's gap, which the barrier for electrons subtracts, is unchecked, as are the density, the permittivity and the bonds.", "properties": {}}, "caveats": ["The barriers rest on the dipoles of the film's faces, which the potential and the assumed amount of hydrogen set, and the standard errors leave that out. The potential feels no long-range field, and nothing keeps a film unpolarised. So a stack's barriers are for the film's middle, between faces whose own can differ by 2 eV. An insulator that is grown on a sheet may meet it quite differently, and its screening of the sheet's gap isn't included.", "A stack has a gap if r²SCAN gives it over 0.3 eV at its one k-point. The others are averaged in, and the mean is unsound if they are the majority.", "By our own rule, a cell is partly crystallised if its cations' strongest Bragg peak is over half a perfect crystal's. Glassy ones have 0.15 to 0.4 of it, and some lie between.", "The hybrid's gaps of these glasses can miss those of real films by about 2 eV either way. Silica's is 9.9 eV against a measured 8.9 (Afanas'ev and Stesmans, 2000).", "The quick quench leaves defects in some films, such as molecules of water, or silicon with under four anions."], "this_stack": {"electron_barrier_ev": 2.087, "hole_barrier_ev": 2.238, "r2scan_gap_at_one_k_point_ev": 2.249}, "mean_of_all_stacks": {"electron_barrier_ev": 1.982, "hole_barrier_ev": 2.342, "percent_with_a_gap": 100.0}, "partly_crystallised": false, "strongest_bragg_peak_of_the_cations": 0.225, "closest_pair_across_without_hydrogen": {"atoms": "Se–O", "angstrom": 2.85}, "hydrogens_on_no_anion": 0, "oxygens_with_two_or_more_hydrogens": 0, "quench_ps": 14.1, "structure_from_learned_potential": {"lattice_angstrom": [[11.424, 0.0, 0.0], [-5.712, 9.894, 0.0], [0.0, 0.0, 24.045]], "sites_fractional": [["W", 0.1759, 0.6796, 0.0602], ["Se", 0.8395, 0.3449, 0.9915], ["Se", 0.8401, 0.3454, 0.1297], ["W", 0.3404, 0.0132, 0.0595], ["Se", 0.0085, 0.6804, 0.9928], ["Se", 0.0065, 0.6806, 0.1279], ["W", 0.1727, 0.1789, 0.0595], ["Se", 0.8383, 0.8445, 0.9905], ["Se", 0.8403, 0.8467, 0.1293], ["W", 0.3395, 0.5129, 0.0603], ["Se", 0.006, 0.1787, 0.9903], ["Se", 0.0065, 0.1785, 0.1289], ["W", 0.5074, 0.8461, 0.0599], ["Se", 0.1731, 0.5123, 0.9909], ["Se", 0.1728, 0.5123, 0.1294], ["W", 0.5061, 0.3454, 0.0608], ["Se", 0.1734, 0.0131, 0.9897], ["Se", 0.1736, 0.0131, 0.1288], ["W", 0.6726, 0.6794, 0.0607], ["Se", 0.3408, 0.3469, 0.9912], ["Se", 0.3384, 0.3451, 0.1291], ["W", 0.8394, 0.0119, 0.0597], ["Se", 0.5064, 0.6789, 0.9911], ["Se", 0.5059, 0.6793, 0.1297], ["W", 0.6731, 0.1784, 0.0605], ["Se", 0.3408, 0.8459, 0.9907], ["Se", 0.3417, 0.8474, 0.1286], ["W", 0.8378, 0.5108, 0.0607], ["Se", 0.5081, 0.1802, 0.9911], ["Se", 0.506, 0.1783, 0.1297], ["W", 0.0065, 0.8486, 0.0596], ["Se", 0.6712, 0.5123, 0.9924], ["Se", 0.6726, 0.5125, 0.13], ["W", 0.0065, 0.3453, 0.0601], ["Se", 0.673, 0.0126, 0.9905], ["Se", 0.6737, 0.012, 0.1295], ["O", 0.2913, 0.9446, 0.3551], ["O", 0.0101, 0.653, 0.7133], ["Hf", 0.6482, 0.1586, 0.7338], ["Hf", 0.9378, 0.1503, 0.6618], ["Mg", 0.2887, 0.4716, 0.5097], ["Hf", 0.1969, 0.2958, 0.4039], ["Mg", 0.7745, 0.8346, 0.6913], ["Mg", 0.8799, 0.1071, 0.5315], ["O", 0.3511, 0.1583, 0.5299], ["O", 0.6621, 0.1554, 0.3805], ["O", 0.3134, 0.4024, 0.5933], ["Hf", 0.2064, 0.1241, 0.701], ["Hf", 0.0244, 0.8364, 0.7569], ["O", 0.5686, 0.6898, 0.8567], ["Hf", 0.6109, 0.5887, 0.4919], ["O", 0.5424, 0.3182, 0.3199], ["Hf", 0.1986, 0.6547, 0.8003], ["O", 0.8305, 0.1748, 0.5962], ["Mg", 0.9827, 0.4644, 0.725], ["Hf", 0.8588, 0.1791, 0.3759], ["O", 0.1754, 0.5035, 0.7391], ["O", 0.8946, 0.7657, 0.6736], ["O", 0.7977, 0.6064, 0.4909], ["O", 0.9888, 0.0249, 0.7131], ["O", 0.7921, 0.9855, 0.3619], ["Mg", 0.8858, 0.7048, 0.3632], ["O", 0.394, 0.5878, 0.6652], ["Mg", 0.7402, 0.5104, 0.5636], ["O", 0.2238, 0.6739, 0.645], ["Hf", 0.5166, 0.2504, 0.5952], ["O", 0.3401, 0.304, 0.7493], ["Mg", 0.8372, 0.3465, 0.6122], ["O", 0.8295, 0.146, 0.7349], ["O", 0.6574, 0.7468, 0.4389], ["O", 0.138, 0.7983, 0.812], ["Mg", 0.8227, 0.8401, 0.5783], ["O", 0.9755, 0.8062, 0.5689], ["O", 0.8493, 0.1678, 0.459], ["Hf", 0.3039, 0.7091, 0.5642], ["Hf", 0.5041, 0.4779, 0.3511], ["O", 0.7746, 0.9501, 0.6342], ["O", 0.4582, 0.6495, 0.5151], ["Hf", 0.7351, 0.3862, 0.3628], ["O", 0.5111, 0.6487, 0.3349], ["O", 0.5356, 0.4005, 0.5339], ["O", 0.0488, 0.331, 0.3695], ["Hf", 0.6277, 0.0286, 0.6094], ["O", 0.1471, 0.2764, 0.6899], ["O", 0.9733, 0.5898, 0.3511], ["Mg", 0.8492, 0.9242, 0.4308], ["O", 0.9951, 0.5115, 0.809], ["O", 0.7929, 0.9191, 0.5109], ["O", 0.2635, 0.5243, 0.8387], ["O", 0.4611, 0.1482, 0.7445], ["Hf", 0.6297, 0.6484, 0.7858], ["O", 0.9896, 0.3649, 0.6588], ["O", 0.7086, 0.3132, 0.5464], ["O", 0.0396, 0.095, 0.4033], ["O", 0.2272, 0.6663, 0.3629], ["O", 0.0451, 0.8559, 0.3281], ["Hf", 0.5596, 0.852, 0.8296], ["Hf", 0.063, 0.7527, 0.6346], ["Mg", 0.1622, 0.0911, 0.8444], ["O", 0.7145, 0.5507, 0.3504], ["O", 0.8272, 0.6573, 0.7785], ["O", 0.2079, 0.2805, 0.491], ["Hf", 0.2001, 0.4649, 0.6448], ["Hf", 0.3406, 0.9758, 0.517], ["O", 0.0343, 0.1254, 0.5891], ["O", 0.6198, 0.4281, 0.6385], ["O", 0.5232, 0.928, 0.3065], ["O", 0.9812, 0.937, 0.8224], ["Hf", 0.1508, 0.7584, 0.3185], ["Hf", 0.1415, 0.9915, 0.3947], ["O", 0.825, 0.2983, 0.3097], ["O", 0.1957, 0.8077, 0.5639], ["O", 0.863, 0.3755, 0.4211], ["O", 0.8861, 0.5476, 0.6184], ["O", 0.2975, 0.1797, 0.4039], ["O", 0.2077, 0.0336, 0.773], ["O", 0.0667, 0.6233, 0.4722], ["O", 0.7409, 0.8511, 0.7688], ["O", 0.1809, 0.5111, 0.5626], ["O", 0.3119, 0.3049, 0.8509], ["O", 0.2329, 0.4945, 0.4348], ["O", 0.462, 0.0493, 0.586], ["O", 0.1507, 0.9227, 0.6804], ["Hf", 0.883, 0.0353, 0.7971], ["Mg", 0.6204, 0.8397, 0.3422], ["Hf", 0.0683, 0.5148, 0.4088], ["O", 0.4804, 0.083, 0.4558], ["O", 0.6396, 0.6233, 0.7011], ["O", 0.6524, 0.2092, 0.6501], ["O", 0.4835, 0.8202, 0.6039], ["Hf", 0.8076, 0.484, 0.8163], ["Hf", 0.457, 0.269, 0.8047], ["O", 0.3619, 0.8051, 0.8475], ["Hf", 0.226, 0.2168, 0.5655], ["Hf", 0.6959, 0.2197, 0.4727], ["O", 0.8188, 0.5252, 0.8942], ["O", 0.7799, 0.3988, 0.7321], ["Hf", 0.4193, 0.7694, 0.6901], ["Hf", 0.5799, 0.8431, 0.4879], ["O", 0.1777, 0.9265, 0.4675], ["Hf", 0.9998, 0.7467, 0.4935], ["O", 0.547, 0.0109, 0.7943], ["O", 0.4653, 0.4598, 0.4325], ["O", 0.3868, 0.831, 0.4975], ["O", 0.6423, 0.0336, 0.5209], ["O", 0.3302, 0.1893, 0.6346], ["Hf", 0.7821, 0.5604, 0.6889], ["Mg", 0.3735, 0.6413, 0.3881], ["Hf", 0.3474, 0.9616, 0.7992], ["O", 0.3095, 0.3756, 0.3367], ["O", 0.509, 0.8463, 0.4079], ["O", 0.4871, 0.721, 0.7611], ["Hf", 0.4755, 0.9912, 0.3811], ["O", 0.6641, 0.2692, 0.8204], ["O", 0.948, 0.8254, 0.4272], ["O", 0.3011, 0.8023, 0.7412], ["O", 0.3703, 0.1053, 0.8554], ["O", 0.6024, 0.4614, 0.8096], ["O", 0.1805, 0.737, 0.2412], ["O", 0.0681, 0.2077, 0.8116], ["O", 0.7456, 0.0028, 0.853], ["O", 0.6675, 0.653, 0.5737], ["O", 0.5659, 0.9726, 0.6907], ["Hf", 0.2165, 0.3685, 0.7801], ["Mg", 0.5202, 0.5389, 0.6291], ["Mg", 0.4432, 0.2768, 0.4616], ["O", 0.6281, 0.3372, 0.4328], ["H", 0.4608, 0.2316, 0.3216], ["H", 0.1357, 0.7411, 0.2079], ["H", 0.9044, 0.3587, 0.2886], ["H", 0.5223, 0.9559, 0.2691], ["H", 0.8934, 0.5659, 0.9198], ["H", 0.3501, 0.5687, 0.8579], ["H", 0.3291, 0.3377, 0.8889], ["H", 0.6545, 0.2072, 0.8497]]}, "structure_after_r2scan": {"lattice_angstrom": [[11.424, 0.0, 0.0], [-5.712, 9.894, 0.0], [0.0, 0.0, 24.045]], "sites_fractional": [["W", 0.1934, 0.7796, 0.0477], ["Se", 0.8587, 0.4444, 0.9796], ["Se", 0.8595, 0.4456, 0.1176], ["W", 0.3589, 0.1126, 0.0467], ["Se", 0.0258, 0.7796, 0.9793], ["Se", 0.0258, 0.78, 0.117], ["W", 0.1916, 0.2791, 0.0464], ["Se", 0.8589, 0.9457, 0.9775], ["Se", 0.8586, 0.9462, 0.1169], ["W", 0.3588, 0.6139, 0.0465], ["Se", 0.0245, 0.2793, 0.9771], ["Se", 0.0263, 0.2786, 0.1166], ["W", 0.5256, 0.9471, 0.0475], ["Se", 0.1908, 0.6129, 0.9775], ["Se", 0.1936, 0.6123, 0.1168], ["W", 0.5266, 0.4471, 0.0472], ["Se", 0.1906, 0.1107, 0.977], ["Se", 0.1927, 0.1138, 0.1161], ["W", 0.6925, 0.7794, 0.0473], ["Se", 0.36, 0.4472, 0.9778], ["Se", 0.3583, 0.4465, 0.1158], ["W", 0.8589, 0.1125, 0.0471], ["Se", 0.5269, 0.7821, 0.9777], ["Se", 0.5251, 0.7793, 0.1165], ["W", 0.692, 0.2788, 0.0482], ["Se", 0.3589, 0.9456, 0.9778], ["Se", 0.3593, 0.9474, 0.117], ["W", 0.8579, 0.6118, 0.0481], ["Se", 0.5269, 0.2802, 0.9776], ["Se", 0.5244, 0.2793, 0.1168], ["W", 0.025, 0.9465, 0.0475], ["Se", 0.6931, 0.6133, 0.9779], ["Se", 0.6916, 0.6127, 0.1173], ["W", 0.0263, 0.4455, 0.0477], ["Se", 0.6921, 0.1134, 0.9779], ["Se", 0.6927, 0.1124, 0.1172], ["O", 0.2856, 0.9145, 0.3595], ["O", 0.0055, 0.6284, 0.7163], ["Hf", 0.6438, 0.1297, 0.7361], ["Hf", 0.9311, 0.1224, 0.6667], ["Mg", 0.276, 0.4409, 0.5131], ["Hf", 0.1916, 0.2662, 0.4068], ["Mg", 0.7732, 0.8102, 0.6961], ["Mg", 0.8805, 0.0807, 0.5349], ["O", 0.3412, 0.126, 0.5336], ["O", 0.6569, 0.1239, 0.3854], ["O", 0.3044, 0.3731, 0.5975], ["Hf", 0.1986, 0.0959, 0.7041], ["Hf", 0.0238, 0.8075, 0.7596], ["O", 0.5587, 0.6594, 0.8598], ["Hf", 0.602, 0.5556, 0.4956], ["O", 0.5301, 0.2813, 0.3256], ["Hf", 0.1943, 0.6281, 0.8045], ["O", 0.8281, 0.1475, 0.5994], ["Mg", 0.9753, 0.4372, 0.73], ["Hf", 0.854, 0.1498, 0.3798], ["O", 0.1698, 0.4779, 0.7436], ["O", 0.8836, 0.7352, 0.6711], ["O", 0.7889, 0.5741, 0.4938], ["O", 0.9785, 0.9929, 0.718], ["O", 0.7842, 0.9547, 0.3665], ["Mg", 0.8809, 0.6746, 0.3626], ["O", 0.3872, 0.5601, 0.6694], ["Mg", 0.7343, 0.4809, 0.5673], ["O", 0.2195, 0.646, 0.6491], ["Hf", 0.5105, 0.2219, 0.5989], ["O", 0.3345, 0.2711, 0.754], ["Mg", 0.8356, 0.3203, 0.6145], ["O", 0.824, 0.1189, 0.7398], ["O", 0.6504, 0.716, 0.4446], ["O", 0.1337, 0.7718, 0.8172], ["Mg", 0.8175, 0.8083, 0.5833], ["O", 0.9702, 0.7753, 0.5693], ["O", 0.8468, 0.1416, 0.4631], ["Hf", 0.3, 0.6796, 0.568], ["Hf", 0.4979, 0.448, 0.3544], ["O", 0.7674, 0.9239, 0.6391], ["O", 0.4483, 0.6177, 0.5196], ["Hf", 0.7243, 0.3514, 0.3658], ["O", 0.507, 0.6203, 0.3391], ["O", 0.5263, 0.367, 0.5377], ["O", 0.0435, 0.3018, 0.3719], ["Hf", 0.6237, 0.0015, 0.6121], ["O", 0.1406, 0.2489, 0.6965], ["O", 0.9729, 0.5645, 0.3513], ["Mg", 0.8421, 0.8923, 0.4348], ["O", 0.9893, 0.4867, 0.8135], ["O", 0.7897, 0.8918, 0.5157], ["O", 0.2594, 0.4987, 0.8426], ["O", 0.4646, 0.1279, 0.7529], ["Hf", 0.6233, 0.6225, 0.7884], ["O", 0.9836, 0.3371, 0.6636], ["O", 0.7036, 0.285, 0.5499], ["O", 0.0332, 0.065, 0.4062], ["O", 0.2252, 0.6385, 0.3631], ["O", 0.0424, 0.8286, 0.3296], ["Hf", 0.5575, 0.8265, 0.8342], ["Hf", 0.0552, 0.7236, 0.6364], ["Mg", 0.1586, 0.0613, 0.8481], ["O", 0.7083, 0.518, 0.3527], ["O", 0.82, 0.632, 0.7766], ["O", 0.1954, 0.2492, 0.4949], ["Hf", 0.1933, 0.4372, 0.6493], ["Hf", 0.3325, 0.945, 0.5207], ["O", 0.0332, 0.097, 0.5966], ["O", 0.6136, 0.3999, 0.642], ["O", 0.5152, 0.8999, 0.3099], ["O", 0.9762, 0.9056, 0.8265], ["Hf", 0.1489, 0.733, 0.3192], ["Hf", 0.1348, 0.9606, 0.3973], ["O", 0.8164, 0.2649, 0.3128], ["O", 0.1918, 0.7785, 0.5678], ["O", 0.8573, 0.3461, 0.4226], ["O", 0.8813, 0.5183, 0.6219], ["O", 0.2911, 0.1489, 0.4071], ["O", 0.203, 0.003, 0.7746], ["O", 0.06, 0.5926, 0.4728], ["O", 0.7311, 0.8262, 0.7732], ["O", 0.1714, 0.4819, 0.5669], ["O", 0.3129, 0.2894, 0.8542], ["O", 0.227, 0.4655, 0.4371], ["O", 0.4579, 0.0219, 0.5889], ["O", 0.1402, 0.8937, 0.6824], ["Hf", 0.8802, 0.0064, 0.8021], ["Mg", 0.6128, 0.8125, 0.3442], ["Hf", 0.063, 0.4865, 0.4084], ["O", 0.4733, 0.0537, 0.4598], ["O", 0.6312, 0.5966, 0.7041], ["O", 0.6498, 0.1825, 0.6535], ["O", 0.4802, 0.7928, 0.6076], ["Hf", 0.8041, 0.4655, 0.8222], ["Hf", 0.4558, 0.2463, 0.8123], ["O", 0.3588, 0.781, 0.8517], ["Hf", 0.221, 0.1891, 0.569], ["Hf", 0.6918, 0.1909, 0.4766], ["O", 0.8574, 0.592, 0.8841], ["O", 0.7737, 0.3738, 0.7387], ["Hf", 0.4125, 0.7429, 0.6937], ["Hf", 0.5742, 0.8125, 0.4926], ["O", 0.1699, 0.8949, 0.4704], ["Hf", 0.9907, 0.7137, 0.4941], ["O", 0.5471, 0.9884, 0.7997], ["O", 0.4574, 0.4271, 0.4356], ["O", 0.3815, 0.8017, 0.5015], ["O", 0.6368, 0.0045, 0.524], ["O", 0.3254, 0.1626, 0.639], ["Hf", 0.7746, 0.5331, 0.6923], ["Mg", 0.369, 0.6144, 0.3917], ["Hf", 0.3451, 0.9358, 0.8042], ["O", 0.3041, 0.3438, 0.3393], ["O", 0.5039, 0.8179, 0.4121], ["O", 0.4792, 0.6962, 0.765], ["Hf", 0.4696, 0.9616, 0.3857], ["O", 0.6576, 0.2586, 0.8382], ["O", 0.9397, 0.7925, 0.4282], ["O", 0.2961, 0.7785, 0.7456], ["O", 0.3551, 0.0763, 0.86], ["O", 0.5997, 0.4402, 0.8145], ["O", 0.1774, 0.7248, 0.2397], ["O", 0.0659, 0.1794, 0.8159], ["O", 0.7443, 0.9755, 0.8588], ["O", 0.6598, 0.6218, 0.5764], ["O", 0.5579, 0.947, 0.6942], ["Hf", 0.2131, 0.3404, 0.7841], ["Mg", 0.5136, 0.5121, 0.6329], ["Mg", 0.4363, 0.2428, 0.4645], ["O", 0.6219, 0.3065, 0.4367], ["H", 0.4446, 0.1991, 0.3308], ["H", 0.142, 0.7521, 0.2093], ["H", 0.8948, 0.3258, 0.2914], ["H", 0.5163, 0.9313, 0.2729], ["H", 0.9358, 0.6818, 0.8851], ["H", 0.3472, 0.5435, 0.8611], ["H", 0.3287, 0.3341, 0.8898], ["H", 0.6562, 0.1876, 0.8605]]}, "definitions": "The barrier for holes is the channel's valence edge less the insulator's, and that for electrons is the insulator's conduction edge less the channel's. By our own rule, the glass's valence edge passes over one filled level for every 20 anions, which in oxides usually puts it 0.2 to 0.7 eV under the highest, and with nitrogen can put it further. Its conduction edge passes over up to as many empty levels that are spread over fewer than ten atoms.", "run_times": ["r²SCAN and HSE06 on the channel in our DFT code, 2 runs (3 to 12 atoms): 24 to 45 s each on 16 vCPUs (AMD EPYC, Intel Xeon).", "melt, quench and vibrations of the glass with PET-MAD, 6 runs (108 atoms): 838 to 2,374 s each on 4 vCPUs (AMD EPYC, Intel Xeon).", "r²SCAN relaxation of the glass in our DFT code, 6 runs (108 atoms): 96 to 877 s each on 16 vCPUs (AMD EPYC).", "levels of the glass in our DFT code, once with HSE06 and twice with dielectric-dependent PBE0, 6 runs (108 atoms): 447 to 866 s each on 16 vCPUs (AMD EPYC).", "melt and quench of the film with PET-MAD, 16 runs (139 atoms): 1,595 to 2,445 s each on 4 vCPUs (AMD EPYC).", "relaxation of the sheet on the film with PET-MAD and D3, 16 runs (175 atoms): 423 to 785 s each on 4 vCPUs (AMD EPYC).", "r²SCAN+rVV10 relaxation of the stack in our DFT code, 16 runs (175 atoms): 116 to 274 s each on 16 vCPUs (AMD EPYC, Intel Xeon)."]}